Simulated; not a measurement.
{"formula": "Zr2TiNi2Pd2As4", "space_group": "Pm", "property": "Seebeck coefficient against doping and temperature", "of": {"carriers": "holes"}, "method": {"name": "Boltzmann equation at a constant relaxation time, on r²SCAN's bands with spin–orbit coupling", "program": "The DFT code and BoltzTraP2 26.3.1", "known_error": "In our tests on six undoped semimetals at 300 K, it had the wrong sign in four, and missed the measured coefficients by 9 to 177 μV/K. In later tests with the DFT code on ScAs and WSi₂, whose bands overlap by over 1 eV, it had the right signs, and missed their small coefficients by up to 7 μV/K. Our only test on a doped crystal whose bands overlap by over 0.1 eV in r²SCAN was Cu₃SbSe₄, which is really a semiconductor, and there it missed measured coefficients by up to 340 μV/K."}, "notes": ["BoltzTraP2 interpolated the bands from 673 k-points that symmetry leaves distinct, and misses further points near the edges by about 2 meV.", "Each mass is that of one parabolic band with as many holes and the same conductivity or Seebeck coefficient. Those are of the holes alone, and count the undoped crystal's own among them.", "The values without an axis are for grains of all orientations side by side. In so low a symmetry the axes are the conductivity's principal ones, which are found anew at each doping and temperature.", "While one sign of carrier conducts, the coefficient depends on how the relaxation time changes with energy, and not on its length. The second set of values has scattering in proportion to the density of states, which in doped crystals missed measurements by more, nearly always falling short, and sometimes had the wrong sign. Among undoped semimetals it had the measured sign in CoSi, NbP, NbAs, TaAs and ScAs, but on r²SCAN's bands not in Fe₂VAl.", "Doping only moves the Fermi level in the static crystal's bands, which is crude at 10²¹ per cm³. Phonon drag and polarons are left out, and whether the crystal can be so doped or so heated isn't calculated."], "caution": "Some of these results are doubtful; see the notes after them.", "values": {"net_doping_per_cm3": [1e+18, 1e+19, 1e+20, 1e+21], "seebeck_coefficient_microvolt_per_K": {"300 K": [-1, 0, 10, 39], "600 K": [-4, -4, 4, 40], "900 K": [-7, -6, -2, 25]}, "seebeck_coefficient_with_scattering_by_density_of_states_microvolt_per_K": {"300 K": [3, 3, 1, 18], "600 K": [20, 19, 19, 23], "900 K": [28, 28, 28, 24]}, "seebeck_coefficient_by_axis_microvolt_per_K": {"best conducting": {"300 K": [7, 8, 14, 55], "600 K": [28, 28, 35, 62], "900 K": [35, 35, 39, 55]}, "second": {"300 K": [-15, -14, 0, 30], "600 K": [-35, -34, -25, 27], "900 K": [-40, -40, -35, 7]}, "third": {"300 K": [5, 6, 15, 6], "600 K": [-27, -26, -22, -16], "900 K": [-54, -53, -52, -45]}}, "conductivity_over_relaxation_time_1e18_per_ohm_m_s": {"300 K": [14, 14, 15, 25], "600 K": [19, 19, 19, 24], "900 K": [23, 23, 23, 25]}, "conductivity_over_relaxation_time_by_axis_1e18_per_ohm_m_s": {"best conducting": {"300 K": [21, 21, 21, 39], "600 K": [26, 26, 27, 39], "900 K": [33, 33, 34, 42]}, "second": {"300 K": [15, 15, 15, 25], "600 K": [20, 20, 19, 23], "900 K": [23, 23, 23, 23]}, "third": {"300 K": [7.6, 7.6, 7.8, 11], "600 K": [11, 11, 10, 10], "900 K": [13, 13, 13, 11]}}, "undoped_seebeck_coefficient_microvolt_per_K": {"300 K": -1, "600 K": -4, "900 K": -7}, "undoped_seebeck_coefficient_with_scattering_by_density_of_states_microvolt_per_K": {"300 K": 3, "600 K": 20, "900 K": 28}, "undoped_seebeck_coefficient_by_axis_microvolt_per_K": {"best conducting": {"300 K": 7, "600 K": 28, "900 K": 35}, "second": {"300 K": -15, "600 K": -35, "900 K": -40}, "third": {"300 K": 5, "600 K": -27, "900 K": -54}}, "undoped_conductivity_over_relaxation_time_1e18_per_ohm_m_s": {"300 K": 14, "600 K": 19, "900 K": 23}, "undoped_conductivity_over_relaxation_time_by_axis_1e18_per_ohm_m_s": {"best conducting": {"300 K": 21, "600 K": 26, "900 K": 33}, "second": {"300 K": 15, "600 K": 20, "900 K": 23}, "third": {"300 K": 7.6, "600 K": 11, "900 K": 13}}, "undoped_carriers_of_each_sign_per_cm3": {"300 K": 2.1e+20, "600 K": 3.8e+20, "900 K": 6.6e+20}, "fermi_level_below_the_valence_band_top_eV": {"300 K": [0.12, 0.12, 0.13, 0.23], "600 K": [0.13, 0.13, 0.14, 0.23], "900 K": [0.14, 0.14, 0.15, 0.23]}, "conductivity_mass_in_electron_masses": {"300 K": [0.84, 0.85, 0.88, 1.2], "600 K": [1.1, 1.1, 1.1, 1.4], "900 K": [1.4, 1.4, 1.4, 1.7]}, "seebeck_mass_in_electron_masses": {"300 K": [1.3, 1.3, 1.4, 1.6], "600 K": [1.4, 1.4, 1.4, 1.3], "900 K": [1.3, 1.3, 1.3, 1.2]}, "highest_power_factor_over_relaxation_time_1e10_W_per_m_K2_s": {"300 K": 4.2, "600 K": 3.8, "900 K": 1.6}, "doping_at_that_power_factor_per_cm3": {"300 K": 8e+20, "600 K": 1e+21, "900 K": 1e+21}, "seebeck_coefficient_at_that_power_factor_microvolt_per_K": {"300 K": 44, "600 K": 40, "900 K": 25}, "overlap_of_these_bands_eV": 0.21}, "structure": {"cell": {"a": 6.453, "b": 3.838, "c": 7.374, "beta": 90.78}, "sites": [["Zr", "1a", 0, 0, 0], ["Zr", "1b", 0.0727, 0.5, 0.6113], ["Ti", "1a", 0.5103, 0, 0.1256], ["Ni", "1a", 0.9108, 0, 0.3603], ["Ni", "1b", 0.1547, 0.5, 0.25], ["Pd", "1a", 0.3926, 0, 0.7336], ["Pd", "1b", 0.6892, 0.5, 0.8699], ["As", "1a", 0.2945, 0, 0.4043], ["As", "1a", 0.7821, 0, 0.6618], ["As", "1b", 0.2945, 0.5, 0.9506], ["As", "1b", 0.7751, 0.5, 0.2141]], "relaxed_in": "r²SCAN", "starting_structure": "a calculated one from the Open Quantum Materials Database"}, "ground_state": {"method": "r²SCAN", "program": "dft", "energy_above_hull_meV_per_atom": 14, "magnetic_order": "none"}, "notes_on_the_results": {"notes": ["The undoped crystal's own electrons and holes change the coefficient by 10 μV/K or more up to 10²⁰ per cm³ at 300 K, up to 10²¹ at 600 K and up to 10²¹ at 900 K, and the second set's often at heavier doping and lower temperature too. Those values, of which some even have their sign reversed, hang on the overlap, and on giving electrons and holes the same relaxation time. r²SCAN can close a real gap. HSE06 gives these bands no gap.", "The bands have an overlap of 0.21 eV, against an overlap of 0.23 eV without spin–orbit coupling. A narrow gap or an overlap can change much with the method, and these results with it.", "Within 0.3 eV of their top, the valence bands have maxima at a point near k = (0.42, 0, 0.08) (2 valleys, in one spin–orbit branch) and at a point near k = (0.43, 0, 0.04) (2 valleys, in one spin–orbit branch, 0.02 eV lower). Here k is in the reciprocal axes of the conventional cell. Valleys with a barrier of under 15 meV between them count as one. Where the coupling parts the spins, a valley that is named for a point may lie beside it.", "If the real crystal has a gap, even HSE06 may leave it too narrow or closed, since the structure was relaxed without one, which can move the bonds that set it.", "The undoped values hang on the overlap, and the coefficient above all on the assumption that electrons and holes have the same relaxation time. At 300, 600 and 900 K the two sets disagree even in its sign, so the bands alone don't settle it.", "The highest power factor is sought among the dopings of 10¹⁷ to 10²¹ per cm³ that give the coefficient the carriers' own sign, and leave the Fermi level within 0.5 eV of the overlap. At 600 and 900 K it is still rising at one of those limits. At 300, 600 and 900 K its coefficient is under 100 μV/K in size, so the carriers' own conduction of heat would leave a poor thermoelectric."]}, "run_times": {"this_property": ["r²SCAN+SOC single point with band energies, 6 runs (11 atoms, 288 k-points): from 58 s (bands at 96 k-points) to 1.9 min (bands at 145 k-points) on 16 vCPUs (AMD EPYC), summing to 7.8 min.", "BoltzTraP2, band interpolation and Boltzmann transport (11 atoms, 22 bands, 673 irreducible k-points): 47 s on 4 vCPUs (AMD EPYC).", "BoltzTraP2, band interpolation and search for valleys (11 atoms, 22 bands, 673 irreducible k-points): 28 s on 4 vCPUs (AMD EPYC).", "Together these used 2.2 vCPU-hours."]}}